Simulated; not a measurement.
{"material": "amorphous SiO₂/largely crystalline HfO₂ with an oxide layer of 50% Ga and 50% Tc", "family": "dipole layers between amorphous silica and largely crystalline hafnia", "design": {"dopant": "Ga", "codopant": "Tc", "share": 50}, "added_cations_1e14_per_cm2": {"Ga": 3.63, "Tc": 3.63}, "method": "Learned potentials made this structure. NEP89 quenched the two films, and PET-MAD relaxed them, and then, with every mass set to 25 u, melted the middle of the stack at 5000 K, held it at 3200 K for 4.5 ps, cooled it to 1400 K in 9 ps and then to 100 K, and relaxed it. r²SCAN in our DFT code at 500 eV (PAW, Γ point, dipole correction) then relaxed it for up to 12 steps, towards 0.12 eV/Å. Atoms tagged 0 stayed where the potentials put them, and those tagged 2 moved as one body. The undoped stacks' and crystalline oxides' values were calculated beforehand in our DFT code, with the same PAW files. A threshold shift is the vacuum step of a blank, which is the same stack with a layer of HfO₂, less this stack's. In trials with Tc alone, no chain of bonds joined the silica to the hafnia in 8 of 11 cells. The shift of such a cell is that of two separate faces with the oxide between them, and not of a bonded gate stack.", "check_against_measurements": {"summary": "This method missed its check against measured shifts twice. At first, against the stack with no layer, only three of La, Al, Y, Mg and Sc had the right sign, where four were asked. The blank was brought in after that, and Ti, Ta, Sr and three lanthanides were tried, the last with Y standing in for them in the melt. Differences between layers were then 0.32 V off (root mean square), where 0.25 was allowed and predicting no change gives 0.44. Against the blank, ten of the 11 shifts were too negative, and two of the three measured as positive weren't reproduced. The most negative shift was about twice the largest reported for it, and for the four new elements with negative measured shifts, differences were no better than predicting none. So the check supports a large change's direction, and not its size. Most measured doses are unknown, and two values are inferred from abstracts. The other elements, and the gap, thickness and energy, are unchecked.", "properties": {"threshold shift": {"bar": "missed, with differences between layers 0.32 V off, where 0.25 was allowed and predicting no change gives 0.44, and two of three measured positive shifts not reproduced", "least_change_taken_as_resolved": "0.75 V"}}}, "limits": "There is no silicon channel, gate metal or fixed charge, and the layer was put at the interface by hand. The potentials have no explicit long-range electrostatics. PET-MAD's energies favour large dipoles more than r²SCAN's do, so it probably exaggerates differences between layers. The slab's free faces can set its gap. The melt's height is fixed by an assumed volume for each oxide, which the added thickness mostly repeats.", "zero_of_the_shifts": "The blank only adds HfO₂ to HfO₂, which should shift nothing, yet its vacuum step lies 0.26 ± 0.05 V from that of the stack with no layer, for an unknown cause. So the zero of these shifts is unsure by about that much, and those from the blank were mostly more negative than the measured ones. This layer's mean shift is negative from the blank and positive from the stack with no layer, so the calculation doesn't show which way it moves a threshold.", "cells": 108, "threshold_shift_V": {"mean": -0.066, "standard_error": 0.079}, "added_thickness_angstrom": {"mean": 4.043, "standard_error": 0.037}, "slab_gap_r2SCAN_plus_HSE06_opening_eV": {"mean": 2.083, "standard_error": 0.095}, "energy_per_cation_from_crystalline_oxide_eV": {"mean": 0.026, "standard_error": 0.043}, "single_cells_shifts_V": [-0.68, -0.49, -0.38, 0.17, -0.0, 0.47, 0.21, -0.88, 1.43, -0.52, 0.09, 0.21, -0.53, -1.09, -0.85, 0.97, -0.67, -0.56, -0.3, 0.28, 0.27, 0.08, -0.42, -0.35, 0.29, 0.03, 0.37, -0.77, -1.01, -0.31, -1.94, -0.2, 0.41, 0.4, 0.93, 1.16, 1.2, 1.54, 1.0, 1.59, 0.13, -0.53, -1.82, 0.63, -0.19, 0.09, -1.57, 0.43, 0.25, -0.16, -0.2, 1.06, -1.36, 0.43, 0.89, -1.09, 0.83, -0.6, 1.22, 2.07, 0.86, -0.97, -0.62, -1.0, -0.27, -0.23, 0.12, -0.16, -0.3, 0.44, -1.08, -0.03, -0.06, 1.03, -0.02, 1.32, -1.55, 0.15, 0.31, -0.48, -0.09, 0.09, 1.4, -0.45, -1.94, -0.32, 0.0, 0.29, 0.15, 0.09, 0.43, -0.47, -1.29, 0.83, -1.73, 0.62, -0.82, -0.14, 1.3, -0.37, -0.68, -0.64, 0.1, -0.34, -0.53, -1.53, -0.17, -0.14], "report": "Means over 108 cells, each ± its standard error. Learned potentials melted, quenched and relaxed them, and r²SCAN relaxed their middles further.\nLeft out: 20 because the gap was under 0.2 eV.\nThreshold shift from the blank: −0.07 ± 0.08 V. Single cells scatter by 0.82 V, with quartiles of −0.53, −0.08 and +0.40 V.\nThat is a dipole of −0.02 ± 0.03 D for each added cation, counted positive where the hafnia's side is positive.\nFrom the stack with no layer, the shift would be +0.23 ± 0.09 V. The check against measurements didn't settle which zero is better. The two zeros give opposite signs here.\nFormal ionic charges on the same atoms, with no electronic screening, would give +0.64 ± 0.36 V from the blank.\nIn 4 of the cells, HSE06 at fixed atoms moves the shift by −0.11 ± 0.04 V. That isn't included.\nNo measured shift was compared for Ga.\nNo measured shift was compared for Tc.\nGa: effective coordination number 4.0, with Ga–O bonds of 1.86 Å. Of its oxygens, 26% also bind Si and 53% Hf. Its depths have a standard deviation of 2.5 Å.\nTc: effective coordination number 4.0, with Tc–O bonds of 1.73 Å. Of its oxygens, 6% also bind Si and 38% Hf. Its depths have a standard deviation of 1.4 Å.\nAgainst the stack with no layer, Si–O–Si bridges change by +1.1 ± 0.2 a cell, and oxygens on just one Si by −2.2 ± 0.4. Against the blank, whose HfO₂ itself opens about two bridges, they change by +3.2 ± 0.2 and −6.3 ± 0.3.\nThickness added to the stack with no layer: +4.04 ± 0.04 Å. The melt was held 3.90 Å taller, by an assumed 53.7 Å³ for each added cation with its oxygen, so this thickness mostly repeats an input.\nGap of the whole slab: 2.08 ± 0.09 eV, against 5.12 in the blank. It is r²SCAN's mean of 1.20 eV, plus the 0.88 eV that HSE06 adds in 4 of the cells.\nIn r²SCAN the highest filled state lies 95% on O, with 36% in the two unmelted outer layers. In r²SCAN the lowest empty state lies 49% on Tc, 48% on O, with 0% in the two unmelted outer layers. A state's shares are as our DFT code divides it among the atoms, and another division would give other shares.\nEnergy to take in a cation from Ga₂O₃ (space group 12, relaxed in r²SCAN in VASP) and Tc₂O₇ (space group 61, at its PBEsol structure): +0.03 ± 0.04 eV. It includes what the fast quench leaves in the glass.\nIn trials with Tc alone, no chain of bonds joined the silica to the hafnia in 8 of 11 cells. The shift of such a cell is that of two separate faces with the oxide between them, and not of a bonded gate stack.\nr²SCAN's root mean square force on the melted atoms was 0.25 eV/Å before it relaxed them. The largest force left in a cell has a median of 0.12 eV/Å, and is at most 2.09.", "run_times": ["melt and quench of 2 cells with the learned potential PET-MAD, 64 runs (172 atoms): 3,094 to 6,171 s each on 4 vCPUs (AMD EPYC, Intel Xeon).", "r²SCAN relaxation in our DFT code, 128 runs (172 atoms): 133 to 1,219 s each on 16 vCPUs (AMD EPYC, Intel Xeon).", "HSE06 single point in our DFT code, 4 runs (172 atoms): 680 to 1,584 s each on 16 vCPUs (AMD EPYC, Intel Xeon)."]}